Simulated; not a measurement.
{"formula": "MnRhIr3", "space_group": "Cm", "property": "plasma frequency and Fermi velocity", "method": {"name": "r²SCAN", "program": "The DFT code and BoltzTraP2 26.3.1", "known_error": "In our tests on 28 metals, its plasma frequencies missed the measured ones by 13% in the median and were mostly too high, most of all in the magnets Fe and FeSn, at 1.7 and 2.6 times the measured."}, "notes": ["BoltzTraP2 interpolated the bands from 11991 irreducible k-points. The sums over the Fermi surface are at 300 K, without spin–orbit coupling. The plasma frequency is Drude's, unscreened. All electrons are taken to have one mean free path λ, which isn't calculated. Correlations that make electrons heavier are left out.", "These are the figures of the magnetic order that is given, and can change much with that order.", "The remaining notes are on the crystal's structure and ground state.", "r²SCAN can give a metal moments that are too large, or that the real one lacks, and can choose the wrong order."], "values": {"plasma_frequency_eV": 3.56, "rms_fermi_velocity_1e5_m_per_s": 2.85, "resistivity_times_mean_free_path_1e-16_ohm_m2": 12.4, "lowest_plasma_frequency_eV": 2.41, "highest_plasma_frequency_eV": 4.61, "resistivity_times_mean_free_path_along_best_axis_1e-16_ohm_m2": 8.22, "resistivity_times_mean_free_path_along_worst_axis_1e-16_ohm_m2": 23.8}, "structure": {"cell": {"a": 13.723, "b": 3.835, "c": 5.393, "beta": 100.75}, "sites": [["Mn", "2a", 0, 0, 0], ["Mn", "2a", 0.402, 0, 0.6977], ["Rh", "2a", 0.6015, 0, 0.8021], ["Rh", "2a", 0.8015, 0, 0.3976], ["Ir", "2a", 0.2012, 0, 0.1005], ["Ir", "2a", 0.2017, 0, 0.5997], ["Ir", "2a", 0.4028, 0, 0.1985], ["Ir", "2a", 0.6011, 0, 0.3017], ["Ir", "2a", 0.802, 0, 0.8981], ["Ir", "2a", 1.0016, 0, 0.4998]], "relaxed_in": "r²SCAN", "starting_structure": "a calculated one from the Alexandria database"}, "ground_state": {"method": "r²SCAN", "program": "dft", "energy_above_hull_meV_per_atom": 20, "magnetic_order": "antiferromagnetic"}, "notes_on_the_results": {"notes": ["The plasma frequency is 4.61 eV along c, 3.32 along b and 2.41 normal to the bc plane, with a root mean square of 3.56. On their own k-mesh, these sums have 0.83 states per eV and atom at the Fermi level.", "The resistivity times λ is 8.22 × 10⁻¹⁶ Ω m² at 2° from c, 12.9 along b and 23.8 at 2° from the normal to the bc plane, with a harmonic mean of 12.4."]}, "run_times": {"this_property": ["r²SCAN single point with band energies, 79 runs (20 atoms, 336 k-points, spin-polarised): from 63 s (bands at 88 k-points) to 7.2 min (bands at 279 k-points) on 16 vCPUs, summing to 5.2 h.", "BoltzTraP2, band interpolation and Boltzmann transport, 4 runs (20 atoms, 36 bands): from 7 s (88 irreducible k-points) to 16 s (1,540 irreducible k-points) on 4 vCPUs (AMD EPYC), summing to 41 s.", "BoltzTraP2, band interpolation and Boltzmann transport, 2 runs (20 atoms, 36 bands): 52 s (4,276 irreducible k-points) and 7.7 min (11,991 irreducible k-points) on 32 vCPUs (Intel Xeon).", "Together these used 88 vCPU-hours."]}}